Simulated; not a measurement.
{"formula": "Au2GaSb", "space_group": "R3m", "property": "Mössbauer parameters", "of": {"nucleus": "121Sb"}, "method": {"name": "r²SCAN", "program": "dft", "known_error": "In our tests its isomer shifts missed 16 measured ones by 0.5 mm/s on average, and its quadrupole couplings missed 83 measured ones of various elements, three of them Sb's, by 10% in the median."}, "notes": ["The parameters are for atoms at rest. Velocities are for the γ ray of 37.13 keV. The coupling is eQVzz, for the ground level's tabulated quadrupole moment Q of −543 mb (Stone, IAEA, INDC(NDS)-0833, 2021).", "The isomer shift is against InSb, from the density at the nucleus by a straight line that is fitted to the measured shifts of 16 sites. In our tests that line put InSb itself at +0.47 mm/s, and not at zero. How well it ranks similar crystals hasn't been tested.", "Spin–orbit coupling is left out, which can move the gradients at and beside Au and Sb. In our tests it moved some heavy elements' by next to nothing, and Bi's in Bi₂Se₃ by over half."], "caution": "Some of these results are doubtful; see the notes after them.", "structure": {"cell": {"a": 3.931, "c": 19.135}, "sites": [["Au", "3a", 0, 0, 0], ["Au", "3a", 0, 0, 0.1481], ["Ga", "3a", 0, 0, 0.4049], ["Sb", "3a", 0, 0, 0.576]], "relaxed_in": "r²SCAN", "starting_structure": "a calculated one from the Alexandria database"}, "values": {"sites": {"Sb": {"isomer_shift_mm_per_s": -2.33, "quadrupole_coupling_mm_per_s": 0.93, "Vzz_1e21_V_per_m2": -2.12, "asymmetry": 0, "Vzz_axis": "along c"}}}, "ground_state": {"method": "r²SCAN", "program": "dft", "energy_above_hull_meV_per_atom": 69, "magnetic_order": "none"}, "notes_on_the_results": {"notes": ["At Sb, a coarser mesh of k-points changes the quadrupole coupling by 0.07 mm/s.", "By Löwdin's projections, Sb's valence shell holds 1.82 s and 3.37 p electrons, of which the p orbital along the axis of Vzz holds 1.12 electrons, and the two across it 1.12 each on average. These counts move charge from anions to cations, so they compare only between sites with like neighbours, and to about 0.03 electron. In our tests an imbalance of under 0.2 electron followed the gradient poorly. In a few test crystals an s electron was worth about −19 mm/s of shift, and a p electron +1."]}, "run_times": {"this_property": ["r²SCAN single point with electric field gradients, 2 runs (4 atoms): 15 s (5,324 k-points) and 23 s (12,544 k-points) on 16 vCPUs (AMD EPYC).", "r²SCAN single point (4 atoms, 2,916 k-points): 38 s on 4 vCPUs (AMD EPYC).", "Together these used 13 vCPU-minutes."]}}